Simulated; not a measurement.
{"formula": "CrSn(SO4)2", "space_group": "C2/m", "property": "infrared spectrum", "method": {"name": "r²SCAN+U (U = 1 eV on Cr), from the harmonic vibrations at Γ and the Born charges, with those charges from Berry phases, and with the electronic permittivity in HSE06", "program": "dft", "known_error": "In our tests of r²SCAN on 200 measured infrared and Raman lines of 41 crystals, half of the frequencies were within 1.6% and nine in ten within 7%, soft ones worst, but no intensity was compared with a measurement; none of those tests was on a magnet."}, "notes": ["In our tests HSE06's electronic permittivity was 5% below the measured one in MnO, and 7 to 25% below PBEsol+U's in four oxides.", "By symmetry, the optical modes are 9Ag + 6Bg, seen in Raman spectra alone; and 7Au + 11Bu, seen in infrared spectra alone.", "Only a few kinds of bond are examined in naming a mode's motion, so it may also stretch others.", "The magnetic order has less symmetry than the atoms, and the modes are averaged over its domains, so any splitting that it causes is left out.", "The lines are at their harmonic, transverse frequencies, and a negative one is imaginary. Stability away from Γ wasn't calculated. Intensities are areas, averaged over directions and for a mole of the formula as it's written. A relative one has the largest as 100, and is null where symmetry forbids the line. Brackets give the direction of the field that is absorbed. Only the main shares of the kinetic energy are given.", "The values leave out spin–orbit coupling.", "The remaining notes are on the crystal's structure and ground state.", "In our tests on oxides, the gap in r²SCAN with a U missed measured ones by 0.5 eV on average, and was about as often too wide as too narrow.", "r²SCAN+U can choose the wrong magnetic order, or give one to a crystal that really has none."], "caution": "Some of these results are doubtful; see the notes after them.", "values": {"infrared_active_lines": 18, "strongest_line_cm-1": null, "as_calculated_for_the_unstable_structure": {"strongest_line_cm-1": 958, "its_intensity_km_per_mol": 3092, "total_intensity_km_per_mol": 9227, "highest_polar_longitudinal_frequency_cm-1": 1285, "lines": [{"frequency_cm-1": -25, "symmetry": "Bu (⊥ b)", "relative_intensity": 6, "raman_active": false, "kinetic_energy": "Sn 64%, O 21%"}, {"frequency_cm-1": 28, "symmetry": "Au (∥ b)", "relative_intensity": 3, "raman_active": false, "kinetic_energy": "O 48%, Sn 45%"}, {"frequency_cm-1": 80, "symmetry": "Au (∥ b)", "relative_intensity": 0, "raman_active": false, "kinetic_energy": "O 62%, Sn 19%, Cr 18%", "motion": "turns SO₄ groups"}, {"frequency_cm-1": 90, "symmetry": "Bg", "relative_intensity": null, "raman_active": true, "kinetic_energy": "O 97%", "motion": "turns SO₄ groups"}, {"frequency_cm-1": 92, "symmetry": "Bu (⊥ b)", "relative_intensity": 1, "raman_active": false, "kinetic_energy": "O 73%", "motion": "turns SO₄ groups"}, {"frequency_cm-1": 93, "symmetry": "Ag", "relative_intensity": null, "raman_active": true, "kinetic_energy": "O 79%, S 21%", "motion": "shifts SO₄ groups"}, {"frequency_cm-1": 118, "symmetry": "Ag", "relative_intensity": null, "raman_active": true, "kinetic_energy": "O 72%, S 28%", "motion": "shifts SO₄ groups"}, {"frequency_cm-1": 121, "symmetry": "Bu (⊥ b)", "relative_intensity": 10, "raman_active": false, "kinetic_energy": "Sn 54%, O 34%"}, {"frequency_cm-1": 134, "symmetry": "Bg", "relative_intensity": null, "raman_active": true, "kinetic_energy": "O 82%, S 18%", "motion": "shifts SO₄ groups"}, {"frequency_cm-1": 134, "symmetry": "Au (∥ b)", "relative_intensity": 4, "raman_active": false, "kinetic_energy": "O 95%", "motion": "turns SO₄ groups"}, {"frequency_cm-1": 185, "symmetry": "Bu (⊥ b)", "relative_intensity": 8, "raman_active": false, "kinetic_energy": "Cr 73%, O 22%", "motion": "stretches Cr–O"}, {"frequency_cm-1": 199, "symmetry": "Bg", "relative_intensity": null, "raman_active": true, "kinetic_energy": "O 95%", "motion": "turns SO₄ groups"}, {"frequency_cm-1": 266, "symmetry": "Ag", "relative_intensity": null, "raman_active": true, "kinetic_energy": "O 78%, S 22%"}, {"frequency_cm-1": 280, "symmetry": "Au (∥ b)", "relative_intensity": 12, "raman_active": false, "kinetic_energy": "Cr 59%, O 39%"}, {"frequency_cm-1": 304, "symmetry": "Bu (⊥ b)", "relative_intensity": 8, "raman_active": false, "kinetic_energy": "Cr 73%, O 18%", "motion": "stretches Cr–O"}, {"frequency_cm-1": 414, "symmetry": "Ag", "relative_intensity": null, "raman_active": true, "kinetic_energy": "O 100%", "motion": "bends SO₄ groups"}, {"frequency_cm-1": 414, "symmetry": "Bu (⊥ b)", "relative_intensity": 3, "raman_active": false, "kinetic_energy": "O 98%", "motion": "bends SO₄ groups"}, {"frequency_cm-1": 462, "symmetry": "Bg", "relative_intensity": null, "raman_active": true, "kinetic_energy": "O 100%", "motion": "bends SO₄ groups"}, {"frequency_cm-1": 472, "symmetry": "Au (∥ b)", "relative_intensity": 0, "raman_active": false, "kinetic_energy": "O 98%", "motion": "bends SO₄ groups"}, {"frequency_cm-1": 572, "symmetry": "Bu (⊥ b)", "relative_intensity": 5, "raman_active": false, "kinetic_energy": "O 74%, S 25%", "motion": "bends SO₄ groups"}, {"frequency_cm-1": 584, "symmetry": "Ag", "relative_intensity": null, "raman_active": true, "kinetic_energy": "O 75%, S 25%", "motion": "bends SO₄ groups"}, {"frequency_cm-1": 587, "symmetry": "Bg", "relative_intensity": null, "raman_active": true, "kinetic_energy": "O 72%, S 28%", "motion": "bends SO₄ groups"}, {"frequency_cm-1": 593, "symmetry": "Au (∥ b)", "relative_intensity": 5, "raman_active": false, "kinetic_energy": "O 67%, S 31%", "motion": "bends SO₄ groups"}, {"frequency_cm-1": 637, "symmetry": "Bu (⊥ b)", "relative_intensity": 13, "raman_active": false, "kinetic_energy": "O 77%, S 21%", "motion": "bends SO₄ groups"}, {"frequency_cm-1": 655, "symmetry": "Ag", "relative_intensity": null, "raman_active": true, "kinetic_energy": "O 85%, S 15%", "motion": "bends SO₄ groups"}, {"frequency_cm-1": 933, "symmetry": "Bg", "relative_intensity": null, "raman_active": true, "kinetic_energy": "O 54%, S 46%", "motion": "stretches S–O antisymmetrically"}, {"frequency_cm-1": 952, "symmetry": "Bu (⊥ b)", "relative_intensity": 15, "raman_active": false, "kinetic_energy": "O 90%", "motion": "stretches S–O"}, {"frequency_cm-1": 958, "symmetry": "Au (∥ b)", "relative_intensity": 100, "raman_active": false, "kinetic_energy": "O 56%, S 43%", "motion": "stretches S–O antisymmetrically"}, {"frequency_cm-1": 963, "symmetry": "Ag", "relative_intensity": null, "raman_active": true, "kinetic_energy": "O 94%", "motion": "stretches S–O"}, {"frequency_cm-1": 1042, "symmetry": "Bu (⊥ b)", "relative_intensity": 58, "raman_active": false, "kinetic_energy": "O 63%, S 37%", "motion": "stretches S–O antisymmetrically"}, {"frequency_cm-1": 1089, "symmetry": "Ag", "relative_intensity": null, "raman_active": true, "kinetic_energy": "O 62%, S 38%", "motion": "stretches S–O antisymmetrically"}, {"frequency_cm-1": 1223, "symmetry": "Bu (⊥ b)", "relative_intensity": 46, "raman_active": false, "kinetic_energy": "O 59%, S 41%", "motion": "stretches S–O antisymmetrically"}, {"frequency_cm-1": 1274, "symmetry": "Ag", "relative_intensity": null, "raman_active": true, "kinetic_energy": "O 56%, S 44%", "motion": "stretches S–O antisymmetrically"}]}}, "structure": {"cell": {"a": 8.439, "b": 5.21, "c": 7.381, "beta": 91.99}, "sites": [["Cr", "2a", 0, 0, 0], ["Sn", "2c", 0, 0, 0.5], ["S", "4i", 0.3705, 0, 0.7748], ["O", "4i", 0.26, 0, 0.9194], ["O", "4i", 0.2975, 0, 0.59], ["O", "8j", 0.0241, 0.2663, 0.2109]], "relaxed_in": "r²SCAN+U (U = 1 eV on Cr)", "starting_structure": "a calculated one from the Alexandria database"}, "ground_state": {"method": "r²SCAN+U", "program": "dft", "energy_above_hull_meV_per_atom": 171, "magnetic_order": "antiferromagnetic"}, "notes_on_the_results": {"notes": ["No line or strength counts as a value, since the structure is unstable.", "The Born charges, as means over directions and each element's atoms, are 2.47 for Cr, 3.52 for Sn, 3.97 for S and −1.74 for O. A line's dipole needn't follow from the mean Born charges, since their principal values run from −3.24 to −0.78 for O.", "An imaginary frequency means that in r²SCAN+U the crystal would distort along that vibration. Moving the atoms along the vibration at 25i cm⁻¹ would lower the space group to Cm."]}, "run_times": {"this_property": ["r²SCAN+U finite-difference Γ-point phonons with their ground state (24 atoms, 54 k-points, spin-polarised): 69 min on 16 vCPUs (Intel Xeon).", "r²SCAN+U single point with Berry-phase polarisation, 37 runs (24 atoms, 96 k-points, spin-polarised): 22 s to 1.9 min each on 16 vCPUs, summing to 41 min.", "HSE06 single point (24 atoms, 16 k-points, spin-polarised): 7.3 min on 16 vCPUs (Intel Xeon).", "HSE06 DFPT permittivity and Born charges with their ground state (24 atoms, 16 k-points, further k-points of its own for the field's response, spin-polarised): 5.8 min on 32 vCPUs (Intel Xeon).", "Together these used 34 vCPU-hours."]}}